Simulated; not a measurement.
{"material": "amorphous SiO₂/largely crystalline HfO₂ with an oxide layer of 75% C and 25% Ag", "family": "dipole layers between amorphous silica and largely crystalline hafnia", "design": {"dopant": "C", "codopant": "Ag", "share": 25}, "added_cations_1e14_per_cm2": {"Ag": 1.81, "C": 5.44}, "method": "Learned potentials made this structure. NEP89 quenched the two films, and PET-MAD relaxed them, and then, with every mass set to 25 u, melted the middle of the stack at 5000 K, held it at 3200 K for 4.5 ps, cooled it to 1400 K in 9 ps and then to 100 K, and relaxed it. r²SCAN at 500 eV (PAW, Γ point, dipole correction) then relaxed it for up to 12 steps, towards 0.12 eV/Å. Atoms tagged 0 stayed where the potentials put them, and those tagged 2 moved as one body. The undoped stacks' and crystalline oxides' values were calculated beforehand in the DFT code, with the same PAW files. A threshold shift is the vacuum step of a blank, which is the same stack with a layer of HfO₂, less this stack's. In trials with C alone, no chain of bonds joined the silica to the hafnia in 12 of 16 cells. The shift of such a cell is that of two separate faces with the oxide between them, and not of a bonded gate stack. About half of the carbon was free CO₂.", "check_against_measurements": "This method missed its check: for six elements, differences between mean shifts were 0.32 V off, where 0.25 was allowed and predicting no change gives 0.44. That supports a large change's direction, and not its size. The other quantities are unchecked. No measured shift was compared for Ag. No measured shift was compared for C.", "limits": "There is no silicon channel, gate metal or fixed charge, and the layer was put at the interface by hand. The potentials have no explicit long-range electrostatics. PET-MAD's energies favour large dipoles more than r²SCAN's do, so it probably exaggerates differences between layers. The slab's free faces can set its gap. The melt's height is fixed by an assumed volume for each oxide, which the added thickness mostly repeats.", "note": "This is one small glass. Its step scatters from glass to glass by 0.6 to 1.2 V, depending on the layer, so only the mean of many is a prediction. A state's shares are as the DFT code divides it among the atoms, and another division would give other shares.", "zero_of_the_shifts": "The blank only adds HfO₂ to HfO₂, which should shift nothing, yet its vacuum step lies 0.26 ± 0.05 V from that of the stack with no layer, for an unknown cause. So the zero of these shifts is unsure by about that much, and those from the blank were mostly more negative than the measured ones.", "threshold_shift_of_all_cells_V": {"mean": -0.97, "standard_error": 0.121, "cells": 117, "mean_from_the_stack_with_no_layer": -0.696}, "r2SCAN": {"vacuum_step_hafnia_less_silica_eV": 1.744, "slab_gap_eV": 0.825, "highest_filled_state_shares": {"O": 0.47, "Si": 0.0, "Hf": 0.02, "C": 0.01, "Ag": 0.49}, "lowest_empty_state_shares": {"O": 0.56, "Si": 0.44, "Hf": 0.0, "C": 0.0, "Ag": 0.0}, "threshold_shift_V": -3.304, "largest_force_left_eV_per_angstrom": 1.281, "dopants": {"Ag": {"effective_coordination_number": 3.4, "oxygen_bond_angstrom": 2.296, "share_of_its_oxygens_on_Si": 0.29, "share_of_its_oxygens_on_Hf": 0.43}, "C": {"effective_coordination_number": 2.32, "oxygen_bond_angstrom": 1.206, "share_of_its_oxygens_on_Si": 0.0, "share_of_its_oxygens_on_Hf": 0.29}}, "Si_O_Si_bridges": 47, "oxygens_on_one_Si": 1, "O_O_bonds": 0}, "structure_from_the_learned_potentials": {"cell_angstrom": [10.5, 10.5, 30.0], "elements": "O O Si O O O O Si Si O O Si O O O Si O O Si Si Si O O Si O O O Si O O Si Si O O O O O Si Si O O O Si Si O O Si O O Si O O O O O O O O O Si O Si Si O O O O Si Si O O Si O Hf O Hf O Hf Hf O O Hf Hf O O O O Hf O O O O O O O Hf O Hf O Hf O Hf O O Hf O O Hf O O O Hf O Hf O O O O O Hf O O O Hf O O O O Hf Hf O Hf Hf Hf O O O Hf O O O O O Hf O O C Ag C O C O O O C O O O O O Ag O C O C", "tags": "011101000101001110010010000011001100010010101110111010100001101011110111112211121121222211222112111112122111222222221111121112121221121222211222111111111111111111111", "positions_angstrom": [[2.293, 9.936, 7.258], [7.715, 0.543, 10.189], [5.16, 7.545, 12.253], [3.013, 5.487, 10.698], [10.026, 10.475, 7.464], [9.158, 6.67, 12.064], [7.614, 9.796, 6.155], [3.198, 8.731, 6.664], [0.568, 2.601, 8.731], [3.959, 1.329, 12.619], [9.346, 1.275, 5.367], [3.955, 10.459, 11.704], [1.461, 1.271, 8.739], [9.196, 4.045, 5.498], [5.684, 3.22, 12.261], [6.108, 5.919, 9.798], [8.471, 6.659, 14.715], [6.15, 9.936, 8.31], [1.002, 10.329, 8.158], [7.133, 3.784, 11.867], [3.392, 6.002, 7.54], [3.493, 7.612, 7.817], [7.578, 4.854, 12.954], [0.441, 7.893, 5.864], [5.853, 1.203, 6.349], [0.282, 7.858, 7.505], [1.754, 5.787, 7.607], [6.083, 5.442, 6.806], [6.621, 7.315, 12.88], [4.977, 0.268, 10.474], [0.398, 6.431, 8.316], [9.341, 2.633, 6.287], [6.831, 4.683, 10.436], [3.714, 2.967, 10.529], [2.081, 8.043, 5.592], [0.166, 2.857, 7.189], [4.703, 9.292, 6.182], [2.969, 4.173, 9.764], [6.062, 10.117, 6.694], [10.09, 9.16, 5.282], [3.176, 4.026, 12.841], [6.029, 2.026, 8.809], [2.82, 5.546, 12.309], [9.2, 10.286, 6.058], [0.813, 9.445, 9.494], [1.462, 3.781, 9.372], [0.826, 9.869, 11.051], [9.614, 5.577, 7.72], [10.15, 0.506, 11.335], [4.115, 2.869, 12.123], [9.715, 2.389, 9.597], [6.267, 6.156, 8.249], [3.983, 6.571, 12.832], [4.55, 5.86, 6.339], [2.372, 10.274, 11.401], [10.116, 6.56, 5.352], [7.469, 5.895, 6.032], [5.995, 3.833, 6.81], [8.076, 2.392, 7.267], [6.23, 0.554, 9.498], [4.597, 9.066, 12.318], [9.087, 5.544, 6.143], [8.966, 1.475, 10.709], [3.85, 4.76, 8.51], [0.502, 8.49, 11.832], [1.274, 6.05, 12.458], [5.427, 7.059, 10.634], [0.179, 6.927, 11.558], [6.465, 2.39, 7.292], [8.222, 2.617, 11.64], [0.328, 6.555, 9.936], [7.998, 6.424, 13.238], [6.426, 4.588, 21.065], [8.243, 0.875, 20.603], [4.702, 0.483, 22.708], [8.194, 1.745, 24.287], [4.794, 9.911, 19.036], [1.087, 5.887, 20.51], [3.03, 3.286, 19.532], [6.44, 2.896, 24.716], [0.945, 6.51, 16.367], [6.475, 8.616, 19.517], [9.94, 4.331, 23.184], [3.143, 10.19, 16.384], [4.701, 5.733, 22.702], [9.947, 0.455, 24.661], [1.19, 0.488, 22.703], [4.696, 6.993, 24.284], [6.641, 3.05, 16.974], [2.79, 7.09, 20.474], [9.95, 8.146, 24.714], [8.197, 8.461, 22.901], [4.699, 8.46, 22.895], [6.419, 9.855, 21.094], [1.481, 1.978, 19.006], [4.695, 1.745, 24.287], [3.006, 1.855, 20.976], [4.675, 6.02, 20.544], [8.159, 9.977, 19.153], [6.414, 3.389, 19.404], [4.632, 4.644, 19.104], [1.192, 1.746, 24.286], [4.853, 7.435, 19.043], [1.191, 3.212, 22.894], [1.193, 6.996, 24.281], [3.029, 9.807, 21.003], [0.567, 6.992, 18.544], [10.225, 3.081, 19.117], [6.45, 0.455, 24.658], [4.694, 3.207, 22.892], [2.943, 5.703, 24.646], [9.947, 9.583, 23.187], [8.19, 5.739, 22.704], [2.942, 4.326, 23.182], [8.191, 3.212, 22.896], [1.185, 5.736, 22.701], [9.535, 2.595, 15.334], [2.952, 4.62, 21.095], [1.347, 4.484, 19.1], [9.836, 8.662, 19.365], [6.471, 7.13, 20.914], [2.944, 8.143, 24.712], [10.107, 1.766, 20.732], [4.74, 0.758, 20.589], [9.869, 4.56, 20.833], [6.445, 5.703, 24.66], [7.657, 4.952, 18.854], [6.444, 8.145, 24.717], [3.149, 8.643, 19.208], [6.45, 9.578, 23.19], [8.202, 0.488, 22.705], [1.298, 0.611, 20.561], [8.153, 5.967, 20.491], [6.443, 4.33, 23.186], [8.22, 2.435, 19.255], [9.942, 2.897, 24.714], [2.944, 0.454, 24.654], [8.196, 6.993, 24.288], [2.943, 2.895, 24.712], [4.701, 2.156, 19.035], [9.951, 9.813, 21.047], [1.196, 8.463, 22.89], [9.94, 5.704, 24.656], [2.947, 9.579, 23.187], [9.892, 1.599, 17.348], [9.982, 9.84, 14.868], [6.523, 2.264, 16.124], [9.972, 5.016, 15.238], [3.071, 0.843, 16.267], [5.262, 6.583, 16.015], [9.765, 2.594, 16.558], [6.436, 1.88, 20.872], [2.464, 7.606, 17.549], [9.705, 8.968, 16.994], [1.327, 7.009, 17.418], [4.455, 4.457, 15.561], [9.92, 3.778, 17.184], [1.226, 9.604, 19.133], [6.382, 1.495, 15.28], [3.013, 1.992, 16.14], [8.026, 6.116, 16.934], [8.125, 7.497, 18.972], [4.845, 5.523, 15.799], [9.945, 7.14, 20.733], [9.846, 9.43, 15.932]]}, "structure_after_r2SCAN": {"cell_angstrom": [10.5, 10.5, 30.0], "elements": "O O Si O O O O Si Si O O Si O O O Si O O Si Si Si O O Si O O O Si O O Si Si O O O O O Si Si O O O Si Si O O Si O O Si O O O O O O O O O Si O Si Si O O O O Si Si O O Si O Hf O Hf O Hf Hf O O Hf Hf O O O O Hf O O O O O O O Hf O Hf O Hf O Hf O O Hf O O Hf O O O Hf O Hf O O O O O Hf O O O Hf O O O O Hf Hf O Hf Hf Hf O O O Hf O O O O O Hf O O C Ag C O C O O O C O O O O O Ag O C O C", "tags": "011101000101001110010010000011001100010010101110111010100001101011110111112211121121222211222112111112122111222222221111121112121221121222211222111111111111111111111", "positions_angstrom": [[2.293, 9.936, 7.258], [7.715, 0.54, 10.165], [5.183, 7.573, 12.214], [3.04, 5.47, 10.712], [10.026, 10.475, 7.464], [9.149, 6.604, 11.875], [7.614, 9.796, 6.155], [3.198, 8.731, 6.664], [0.568, 2.601, 8.731], [3.937, 1.33, 12.63], [9.346, 1.275, 5.367], [3.941, 10.466, 11.716], [1.461, 1.271, 8.739], [9.196, 4.045, 5.498], [5.679, 3.178, 12.258], [6.049, 5.925, 9.8], [8.62, 6.732, 14.525], [6.15, 9.936, 8.31], [1.002, 10.329, 8.158], [7.104, 3.784, 11.851], [3.392, 6.002, 7.54], [3.493, 7.612, 7.817], [7.558, 4.864, 12.903], [0.441, 7.893, 5.864], [5.853, 1.203, 6.349], [0.282, 7.858, 7.505], [1.754, 5.787, 7.607], [6.083, 5.442, 6.806], [6.69, 7.33, 12.688], [4.961, 0.294, 10.472], [0.398, 6.431, 8.316], [9.341, 2.633, 6.287], [6.748, 4.672, 10.422], [3.696, 2.951, 10.541], [2.081, 8.043, 5.592], [0.166, 2.857, 7.189], [4.703, 9.292, 6.182], [2.974, 4.169, 9.782], [6.062, 10.117, 6.694], [10.09, 9.16, 5.282], [3.195, 4.039, 12.856], [6.029, 2.026, 8.809], [2.845, 5.565, 12.341], [9.2, 10.286, 6.058], [0.814, 9.452, 9.485], [1.473, 3.78, 9.35], [0.817, 9.866, 11.058], [9.614, 5.577, 7.72], [10.139, 0.503, 11.305], [4.102, 2.87, 12.143], [9.712, 2.381, 9.579], [6.267, 6.156, 8.249], [4.028, 6.587, 12.781], [4.55, 5.86, 6.339], [2.369, 10.272, 11.368], [10.116, 6.56, 5.352], [7.469, 5.895, 6.032], [5.995, 3.833, 6.81], [8.076, 2.392, 7.267], [6.22, 0.556, 9.511], [4.604, 9.085, 12.292], [9.087, 5.544, 6.143], [8.958, 1.477, 10.706], [3.85, 4.76, 8.51], [0.476, 8.472, 11.782], [1.291, 6.051, 12.386], [5.366, 7.109, 10.562], [0.186, 6.909, 11.521], [6.465, 2.39, 7.292], [8.194, 2.624, 11.595], [0.373, 6.548, 9.904], [8.041, 6.432, 13.121], [7.114, 4.025, 20.341], [8.922, 0.298, 19.864], [5.393, -0.097, 21.974], [8.885, 1.165, 23.553], [5.466, 9.349, 18.308], [1.815, 5.264, 19.867], [3.701, 2.73, 18.755], [7.131, 2.316, 23.982], [1.814, 6.549, 15.155], [7.159, 8.049, 18.773], [10.631, 3.75, 22.451], [3.431, 10.552, 15.629], [5.392, 5.153, 21.969], [10.638, -0.126, 23.928], [1.882, -0.092, 21.97], [5.387, 6.412, 23.55], [7.18, 2.5, 16.189], [3.434, 6.509, 19.669], [10.64, 7.566, 23.98], [8.888, 7.881, 22.167], [5.39, 7.88, 22.162], [7.118, 9.291, 20.344], [2.111, 1.443, 18.255], [5.386, 1.165, 23.553], [3.676, 1.301, 20.198], [5.372, 5.446, 19.809], [8.847, 9.432, 18.387], [7.084, 2.803, 18.71], [5.326, 4.065, 18.393], [1.882, 1.165, 23.552], [5.522, 6.858, 18.297], [1.882, 2.632, 22.161], [1.884, 6.416, 23.547], [3.715, 9.247, 20.277], [1.12, 6.715, 17.293], [10.877, 2.56, 18.363], [7.142, -0.126, 23.925], [5.385, 2.627, 22.158], [3.634, 5.123, 23.913], [10.638, 9.002, 22.454], [8.881, 5.158, 21.97], [3.633, 3.746, 22.448], [8.882, 2.631, 22.163], [1.876, 5.156, 21.967], [10.326, 2.757, 14.508], [3.64, 4.036, 20.351], [2.014, 3.986, 18.351], [10.535, 8.138, 18.558], [7.154, 6.568, 20.166], [3.635, 7.563, 23.979], [10.768, 1.228, 19.979], [5.42, 0.193, 19.864], [10.54, 3.986, 20.116], [7.136, 5.123, 23.926], [8.281, 4.402, 18.16], [7.135, 7.564, 23.984], [3.825, 8.116, 18.501], [7.141, 8.998, 22.456], [8.893, -0.093, 21.972], [1.961, 0.074, 19.839], [8.857, 5.422, 19.769], [7.134, 3.75, 22.453], [8.892, 1.842, 18.465], [10.633, 2.317, 23.98], [3.635, -0.126, 23.921], [8.887, 6.413, 23.554], [3.634, 2.314, 23.978], [5.383, 1.577, 18.295], [10.631, 9.245, 20.289], [1.887, 7.882, 22.156], [10.632, 5.124, 23.923], [3.638, 8.998, 22.454], [10.675, 1.489, 16.369], [11.161, 10.051, 14.201], [7.125, 1.684, 15.362], [10.706, 5.081, 14.73], [3.534, 1.191, 15.842], [5.661, 7.387, 15.271], [10.453, 2.593, 15.751], [7.12, 1.317, 20.152], [3.153, 7.41, 16.683], [10.506, 9.058, 16.193], [2.009, 6.881, 16.357], [4.749, 5.262, 15.638], [10.38, 3.647, 16.568], [1.925, 9.097, 18.408], [7.043, 0.904, 14.511], [3.672, 2.345, 16.012], [8.434, 5.521, 16.299], [8.827, 6.957, 18.28], [5.18, 6.34, 15.489], [10.744, 6.554, 19.835], [10.845, 9.583, 15.213]]}, "run_times": ["melt and quench of 2 cells with the learned potential PET-MAD, 64 runs (165 atoms): 2,186 to 5,695 s each on 4 vCPUs (AMD EPYC, Intel Xeon).", "r²SCAN relaxation, 126 runs (165 atoms): 220 to 1,682 s each on 16 vCPUs (AMD EPYC, Intel Xeon).", "HSE06 single point, 4 runs (165 atoms): 579 to 944 s each on 16 vCPUs (AMD EPYC, Intel Xeon)."]}